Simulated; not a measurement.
{"formula": "Pd2Au8Sn", "space_group": "C2/m", "property": "Mössbauer parameters", "of": {"nucleus": "197Au"}, "method": {"name": "r²SCAN", "program": "dft", "known_error": "Those of linear gold(I) were 11 to 38% too small, and those of square-planar gold(III) up to 1.9 mm/s off, most of all where the measured one is near zero."}, "notes": ["Spin–orbit coupling is left out, which can move the gradients at and beside Au and Sn. In our tests it moved some heavy elements' by next to nothing, and Bi's in Bi₂Se₃ by over half."], "caution": "Some of these results are doubtful; see the notes after them.", "values": {"sites": {"Au1": {"isomer_shift_mm_per_s": null, "quadrupole_splitting_mm_per_s": 0.52, "Vzz_1e21_V_per_m2": 4.73, "asymmetry": 0.48, "Vzz_axis": "along its bonds to Au and Sn"}, "Au2": {"isomer_shift_mm_per_s": null, "quadrupole_splitting_mm_per_s": 0.64, "Vzz_1e21_V_per_m2": 6.06, "asymmetry": 0.1, "Vzz_axis": "along a (along its bonds to Au and Sn)"}, "Au3": {"isomer_shift_mm_per_s": null, "quadrupole_splitting_mm_per_s": -0.51, "Vzz_1e21_V_per_m2": -4.69, "asymmetry": 0.34, "Vzz_axis": "at 40° to its shortest bond (to Pd)"}, "Au4": {"isomer_shift_mm_per_s": null, "quadrupole_splitting_mm_per_s": -0.62, "Vzz_1e21_V_per_m2": -5.82, "asymmetry": 0.04, "Vzz_axis": "at 40° to its shortest bond (to Pd)"}}}, "structure": {"cell": {"a": 14.72, "b": 4.162, "c": 6.541, "beta": 106.49}, "sites": [["Pd", "4i", 0.2727, 0, 0.3628], ["Au", "4i", 0.0957, 0, 0.4571], ["Au", "4i", 0.1835, 0, 0.9099], ["Au", "4i", 0.3591, 0, 0.8069], ["Au", "4i", 0.4515, 0, 0.2767], ["Sn", "2a", 0, 0, 0]], "relaxed_in": "r²SCAN", "starting_structure": "a calculated one from the Alexandria database"}, "ground_state": {"method": "r²SCAN", "program": "dft", "energy_above_hull_meV_per_atom": 87, "magnetic_order": "none"}, "notes_on_the_results": {"notes": ["The parameters are for atoms at rest. Velocities are for the γ ray of 77.3 keV. The splitting has the sign of eQVzz, for the ground level's tabulated quadrupole moment Q of +547 mb (Stone, IAEA, INDC(NDS)-0833, 2021). A site's number counts its element's sites in the structure's order.", "At Au1 the isomer shift comes out as −0.22 mm/s.", "At Au1, a coarser mesh of k-points changes the quadrupole splitting by 0.03 mm/s.", "At Au2 the isomer shift comes out as −0.35 mm/s.", "At Au3 the isomer shift comes out as +0.06 mm/s.", "At Au4 the isomer shift comes out as −0.26 mm/s.", "By Löwdin's projections in the DFT code, Au1's d orbitals hold 9.75 electrons, and dxy + dx²−y² − (dxz + dyz)/2 − dz² is +0.03, with z along the axis of Vzz; Au2's d orbitals hold 9.75 electrons, and dxy + dx²−y² − (dxz + dyz)/2 − dz² is +0.03, with z along the axis of Vzz; Au4's d orbitals hold 9.75 electrons, and dxy + dx²−y² − (dxz + dyz)/2 − dz² is −0.02, with z along the axis of Vzz. These counts move charge from anions to cations, so they compare only between sites with like neighbours, and to about 0.03 electron. A positive imbalance makes Vzz more positive, but uneven p orbitals, which aren't counted, often outweigh it.", "The isomer shift is against a source in Pt, from the density at the nucleus by a straight line that is fitted to the measured shifts of 12 sites. It misses those by nearly a fifth of their range, so the shift isn't given as a value."]}, "run_times": {"this_property": ["r²SCAN single point with electric field gradients (11 atoms, 1,024 k-points): 68 s on 16 vCPUs (Intel Xeon).", "r²SCAN single point with electric field gradients on a coarser k-mesh as a check (11 atoms, 450 k-points): 22 s on 4 vCPUs (AMD EPYC).", "r²SCAN single point (11 atoms, 450 k-points): 10 s on 16 vCPUs (AMD EPYC).", "Together these used 22 vCPU-minutes."]}}